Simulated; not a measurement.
{"material": "amorphous Sc₀.₈Al₀.₂O₁.₅ on GaN", "family": "amorphous insulators on GaN and silicon carbide", "design": {"channel": "GaN", "host": "Sc", "guest": "Al", "share": 0.2, "nitrogen": 0}, "what": "one periodic stack of amorphous Sc₀.₈Al₀.₂O₁.₅ and GaN(0001), with two interfaces", "formula": "Al9Ga120Sc37H18N120O78", "method": "Quenched from the melt with the learned potential PET-MAD, and partly relaxed in r²SCAN with the channel's inner planes held. The barriers use this stack's line-up, HSE06 edges for the channel, and dielectric-dependent PBE0 edges for the vibrating glass. The channel is two mirrored halves, whose backs are capped with hydrogen and face each other across a gap.", "check_against_measurements": {"summary": "Barriers for holes were compared with 18 photoemission values from three groups, mostly of simple oxides on GaN. A change of insulator within one group's values was 0.63 eV off, against 1.03 eV for predicting no change, but among the metal oxides alone it was hardly better than predicting no change. Barriers for electrons failed the same check (1.6 eV off, no better than no change), and oxynitrides, the interface's own dipole and the other properties are unchecked.", "properties": {"barrier for holes": {"bar": "missed, with an error in a change of 0.63 eV, where 0.5 was allowed and predicting no change gives 1.03", "least_change_taken_as_resolved": "0.65 eV"}}, "failed": {"barrier for electrons": "an error in a change of 1.63 eV, against a bar of 0.50 and 1.60 for predicting no change"}}, "caveats": ["The hybrid's gaps of these glasses can miss those of real films by about 2 eV either way. Silica's is 9.9 eV against a measured 8.9 (Afanas'ev and Stesmans, 2000), and MgO's barriers on GaN are 2.3 eV for holes and 0.1 for electrons, against a measured 1.2 and 2.8 (Supardan and colleagues, 2019)."], "caution": "Some of these results are doubtful; see the notes after them.", "quench_ps": 13.8, "barriers_ev": {"electrons": 1.989, "holes": 0.893}, "r2scan_gap_at_one_k_point_ev": 2.178, "largest_force_left_ev_angstrom": 0.029, "structure_from_learned_potential": {"lattice_angstrom": [[9.567, 5.524, 0.0], [-9.567, 5.524, 0.0], [0.0, 0.0, 46.532]], "sites_fractional": [["Ga", 0.0093, 0.5141, 0.6075], ["Ga", 0.1752, 0.8421, 0.6037], ["Ga", 0.0088, 0.0059, 0.6033], ["Ga", 0.1703, 0.3385, 0.6023], ["Ga", 0.3439, 0.6713, 0.6025], ["Ga", 0.3438, 0.1753, 0.6014], ["Ga", 0.5051, 0.5022, 0.6026], ["Ga", 0.6738, 0.8406, 0.6009], ["Ga", 0.5067, 0.0051, 0.6031], ["Ga", 0.6745, 0.3401, 0.6011], ["Ga", 0.8354, 0.6719, 0.6018], ["Ga", 0.8408, 0.1719, 0.6058], ["N", 0.1756, 0.6737, 0.5908], ["N", 0.3409, 0.0061, 0.5889], ["N", 0.1733, 0.1724, 0.5892], ["N", 0.3381, 0.5023, 0.5887], ["N", 0.5054, 0.8388, 0.5884], ["N", 0.5087, 0.34, 0.5878], ["N", 0.6675, 0.6696, 0.5883], ["N", 0.8438, 0.0093, 0.5892], ["N", 0.6752, 0.1719, 0.5897], ["N", 0.8427, 0.5074, 0.5896], ["N", 0.0061, 0.8381, 0.5895], ["N", 0.0036, 0.3433, 0.5913], ["Ga", 0.1673, 0.6669, 0.5481], ["Ga", 0.3344, 0.0004, 0.5472], ["Ga", 0.1672, 0.1673, 0.5472], ["Ga", 0.3339, 0.5001, 0.547], ["Ga", 0.5003, 0.8339, 0.5469], ["Ga", 0.5011, 0.3343, 0.5465], ["Ga", 0.6663, 0.6664, 0.5467], ["Ga", 0.8353, 0.0022, 0.5473], ["Ga", 0.668, 0.1667, 0.5476], ["Ga", 0.8356, 0.5011, 0.5475], ["Ga", 0.0011, 0.8343, 0.5474], ["Ga", 0.9994, 0.3349, 0.5484], ["N", 0.0, 0.5, 0.5334], ["N", 0.1667, 0.8333, 0.5334], ["N", 0.0, 0.0, 0.5334], ["N", 0.1667, 0.3333, 0.5334], ["N", 0.3333, 0.6667, 0.5334], ["N", 0.3333, 0.1667, 0.5334], ["N", 0.5, 0.5, 0.5334], ["N", 0.6667, 0.8333, 0.5334], ["N", 0.5, 0.0, 0.5334], ["N", 0.6667, 0.3333, 0.5334], ["N", 0.8333, 0.6667, 0.5334], ["N", 0.8333, 0.1667, 0.5334], ["Ga", 0.0, 0.5, 0.4913], ["Ga", 0.1667, 0.8333, 0.4913], ["Ga", 0.0, 0.0, 0.4913], ["Ga", 0.1667, 0.3333, 0.4913], ["Ga", 0.3333, 0.6667, 0.4913], ["Ga", 0.3333, 0.1667, 0.4913], ["Ga", 0.5, 0.5, 0.4913], ["Ga", 0.6667, 0.8333, 0.4913], ["Ga", 0.5, 0.0, 0.4913], ["Ga", 0.6667, 0.3333, 0.4913], ["Ga", 0.8333, 0.6667, 0.4913], ["Ga", 0.8333, 0.1667, 0.4913], ["N", 0.1667, 0.6667, 0.4776], ["N", 0.3333, 1.0, 0.4776], ["N", 0.1667, 0.1667, 0.4776], ["N", 0.3333, 0.5, 0.4776], ["N", 0.5, 0.8333, 0.4776], ["N", 0.5, 0.3333, 0.4776], ["N", 0.6667, 0.6667, 0.4776], ["N", 0.8333, 1.0, 0.4776], ["N", 0.6667, 0.1667, 0.4776], ["N", 0.8333, 0.5, 0.4776], ["N", 0.0, 0.8333, 0.4776], ["N", 1.0, 0.3333, 0.4776], ["Ga", 0.1667, 0.6667, 0.4355], ["Ga", 0.3333, 1.0, 0.4355], ["Ga", 0.1667, 0.1667, 0.4355], ["Ga", 0.3333, 0.5, 0.4355], ["Ga", 0.5, 0.8333, 0.4355], ["Ga", 0.5, 0.3333, 0.4355], ["Ga", 0.6667, 0.6667, 0.4355], ["Ga", 0.8333, 1.0, 0.4355], ["Ga", 0.6667, 0.1667, 0.4355], ["Ga", 0.8333, 0.5, 0.4355], ["Ga", 0.0, 0.8333, 0.4355], ["Ga", 1.0, 0.3333, 0.4355], ["N", 0.0, 0.5, 0.4218], ["N", 0.1667, 0.8333, 0.4218], ["N", 0.0, 0.0, 0.4218], ["N", 0.1667, 0.3333, 0.4218], ["N", 0.3333, 0.6667, 0.4218], ["N", 0.3333, 0.1667, 0.4218], ["N", 0.5, 0.5, 0.4218], ["N", 0.6667, 0.8333, 0.4218], ["N", 0.5, 0.0, 0.4218], ["N", 0.6667, 0.3333, 0.4218], ["N", 0.8333, 0.6667, 0.4218], ["N", 0.8333, 0.1667, 0.4218], ["Ga", 0.0, 0.5, 0.3797], ["Ga", 0.1667, 0.8333, 0.3797], ["Ga", 0.0, 0.0, 0.3797], ["Ga", 0.1667, 0.3333, 0.3797], ["Ga", 0.3333, 0.6667, 0.3797], ["Ga", 0.3333, 0.1667, 0.3797], ["Ga", 0.5, 0.5, 0.3797], ["Ga", 0.6667, 0.8333, 0.3797], ["Ga", 0.5, 0.0, 0.3797], ["Ga", 0.6667, 0.3333, 0.3797], ["Ga", 0.8333, 0.6667, 0.3797], ["Ga", 0.8333, 0.1667, 0.3797], ["N", 0.1667, 0.6667, 0.366], ["N", 0.3333, 1.0, 0.366], ["N", 0.1667, 0.1667, 0.366], ["N", 0.3333, 0.5, 0.366], ["N", 0.5, 0.8333, 0.366], ["N", 0.5, 0.3333, 0.366], ["N", 0.6667, 0.6667, 0.366], ["N", 0.8333, 1.0, 0.366], ["N", 0.6667, 0.1667, 0.366], ["N", 0.8333, 0.5, 0.366], ["N", 0.0, 0.8333, 0.366], ["N", 1.0, 0.3333, 0.366], ["H", 0.3333, 1.0, 0.344], ["H", 0.1667, 0.1667, 0.344], ["H", 0.3333, 0.5, 0.344], ["H", 0.5, 0.8333, 0.344], ["H", 0.6667, 0.6667, 0.344], ["H", 0.6667, 0.1667, 0.344], ["H", 0.8333, 0.5, 0.344], ["H", 0.0, 0.8333, 0.344], ["H", 1.0, 0.3333, 0.344], ["Ga", 0.0034, 0.497, 0.0003], ["Ga", 0.1667, 0.829, 0.0019], ["Ga", 0.0007, 0.9936, 0.9989], ["Ga", 0.1714, 0.3275, 0.9992], ["Ga", 0.3395, 0.6624, 0.0007], ["Ga", 0.3357, 0.1652, 0.0007], ["Ga", 0.4997, 0.4943, 0.9989], ["Ga", 0.6673, 0.8304, 0.998], ["Ga", 0.4981, 0.9971, 0.0004], ["Ga", 0.6697, 0.338, 0.9997], ["Ga", 0.8313, 0.6634, 0.9994], ["Ga", 0.8341, 0.1638, 0.007], ["N", 0.1718, 0.6629, 0.0141], ["N", 0.3331, 0.998, 0.0147], ["N", 0.1654, 0.1605, 0.0137], ["N", 0.3346, 0.4957, 0.0141], ["N", 0.5029, 0.8325, 0.0135], ["N", 0.5013, 0.3306, 0.0146], ["N", 0.6653, 0.6641, 0.0133], ["N", 0.8342, 0.9962, 0.0132], ["N", 0.6674, 0.1667, 0.0133], ["N", 0.8377, 0.4993, 0.0139], ["N", 0.9981, 0.8278, 0.0142], ["N", 0.0037, 0.3295, 0.0136], ["Ga", 0.1678, 0.6665, 0.0559], ["Ga", 0.3332, 0.0002, 0.0562], ["Ga", 0.1666, 0.1658, 0.0555], ["Ga", 0.3342, 0.4996, 0.0557], ["Ga", 0.5006, 0.8331, 0.0555], ["Ga", 0.5001, 0.3336, 0.0559], ["Ga", 0.6664, 0.6659, 0.0552], ["Ga", 0.8335, 0.9972, 0.0562], ["Ga", 0.6652, 0.1671, 0.0563], ["Ga", 0.8339, 0.5004, 0.0556], ["Ga", 0.9995, 0.8322, 0.0558], ["Ga", 0.0026, 0.3348, 0.0564], ["N", 0.0, 0.5, 0.0696], ["N", 0.1667, 0.8333, 0.0696], ["N", 0.0, 0.0, 0.0696], ["N", 0.1667, 0.3333, 0.0696], ["N", 0.3333, 0.6667, 0.0696], ["N", 0.3333, 0.1667, 0.0696], ["N", 0.5, 0.5, 0.0696], ["N", 0.6667, 0.8333, 0.0696], ["N", 0.5, 0.0, 0.0696], ["N", 0.6667, 0.3333, 0.0696], ["N", 0.8333, 0.6667, 0.0696], ["N", 0.8333, 0.1667, 0.0696], ["Ga", 0.0, 0.5, 0.1116], ["Ga", 0.1667, 0.8333, 0.1116], ["Ga", 0.0, 0.0, 0.1116], ["Ga", 0.1667, 0.3333, 0.1116], ["Ga", 0.3333, 0.6667, 0.1116], ["Ga", 0.3333, 0.1667, 0.1116], ["Ga", 0.5, 0.5, 0.1116], ["Ga", 0.6667, 0.8333, 0.1116], ["Ga", 0.5, 0.0, 0.1116], ["Ga", 0.6667, 0.3333, 0.1116], ["Ga", 0.8333, 0.6667, 0.1116], ["Ga", 0.8333, 0.1667, 0.1116], ["N", 0.1667, 0.6667, 0.1254], ["N", 0.3333, 1.0, 0.1254], ["N", 0.1667, 0.1667, 0.1254], ["N", 0.3333, 0.5, 0.1254], ["N", 0.5, 0.8333, 0.1254], ["N", 0.5, 0.3333, 0.1254], ["N", 0.6667, 0.6667, 0.1254], ["N", 0.8333, 1.0, 0.1254], ["N", 0.6667, 0.1667, 0.1254], ["N", 0.8333, 0.5, 0.1254], ["N", 0.0, 0.8333, 0.1254], ["N", 1.0, 0.3333, 0.1254], ["Ga", 0.1667, 0.6667, 0.1674], ["Ga", 0.3333, 1.0, 0.1674], ["Ga", 0.1667, 0.1667, 0.1674], ["Ga", 0.3333, 0.5, 0.1674], ["Ga", 0.5, 0.8333, 0.1674], ["Ga", 0.5, 0.3333, 0.1674], ["Ga", 0.6667, 0.6667, 0.1674], ["Ga", 0.8333, 1.0, 0.1674], ["Ga", 0.6667, 0.1667, 0.1674], ["Ga", 0.8333, 0.5, 0.1674], ["Ga", 0.0, 0.8333, 0.1674], ["Ga", 1.0, 0.3333, 0.1674], ["N", 0.0, 0.5, 0.1812], ["N", 0.1667, 0.8333, 0.1812], ["N", 0.0, 0.0, 0.1812], ["N", 0.1667, 0.3333, 0.1812], ["N", 0.3333, 0.6667, 0.1812], ["N", 0.3333, 0.1667, 0.1812], ["N", 0.5, 0.5, 0.1812], ["N", 0.6667, 0.8333, 0.1812], ["N", 0.5, 0.0, 0.1812], ["N", 0.6667, 0.3333, 0.1812], ["N", 0.8333, 0.6667, 0.1812], ["N", 0.8333, 0.1667, 0.1812], ["Ga", 0.0, 0.5, 0.2233], ["Ga", 0.1667, 0.8333, 0.2233], ["Ga", 0.0, 0.0, 0.2233], ["Ga", 0.1667, 0.3333, 0.2233], ["Ga", 0.3333, 0.6667, 0.2233], ["Ga", 0.3333, 0.1667, 0.2233], ["Ga", 0.5, 0.5, 0.2233], ["Ga", 0.6667, 0.8333, 0.2233], ["Ga", 0.5, 0.0, 0.2233], ["Ga", 0.6667, 0.3333, 0.2233], ["Ga", 0.8333, 0.6667, 0.2233], ["Ga", 0.8333, 0.1667, 0.2233], ["N", 0.1667, 0.6667, 0.237], ["N", 0.3333, 1.0, 0.237], ["N", 0.1667, 0.1667, 0.237], ["N", 0.3333, 0.5, 0.237], ["N", 0.5, 0.8333, 0.237], ["N", 0.5, 0.3333, 0.237], ["N", 0.6667, 0.6667, 0.237], ["N", 0.8333, 1.0, 0.237], ["N", 0.6667, 0.1667, 0.237], ["N", 0.8333, 0.5, 0.237], ["N", 0.0, 0.8333, 0.237], ["N", 1.0, 0.3333, 0.237], ["H", 0.3333, 1.0, 0.2589], ["H", 0.1667, 0.1667, 0.2589], ["H", 0.3333, 0.5, 0.2589], ["H", 0.5, 0.8333, 0.2589], ["H", 0.6667, 0.6667, 0.2589], ["H", 0.6667, 0.1667, 0.2589], ["H", 0.8333, 0.5, 0.2589], ["H", 0.0, 0.8333, 0.2589], ["H", 1.0, 0.3333, 0.2589], ["O", 0.7972, 0.6259, 0.7917], ["O", 0.0152, 0.5668, 0.6468], ["Sc", 0.9525, 0.3916, 0.7211], ["O", 0.4435, 0.0985, 0.8529], ["O", 0.9559, 0.7177, 0.689], ["Sc", 0.6184, 0.4769, 0.8216], ["Sc", 0.2126, 0.6476, 0.831], ["O", 0.7211, 0.9406, 0.7582], ["O", 0.2171, 0.2052, 0.6888], ["O", 0.4608, 0.6603, 0.737], ["Sc", 0.9757, 0.6303, 0.9381], ["O", 0.9908, 0.9839, 0.7547], ["O", 0.1099, 0.9092, 0.8554], ["O", 0.4421, 0.9783, 0.8046], ["Sc", 0.0071, 0.8675, 0.7227], ["Sc", 0.5268, 0.2714, 0.8771], ["Al", 0.0649, 0.0427, 0.7884], ["Sc", 0.8317, 0.5347, 0.6662], ["O", 0.0224, 0.4957, 0.9612], ["O", 0.0242, 0.0152, 0.6438], ["O", 0.1779, 0.3532, 0.6423], ["O", 0.6715, 0.8343, 0.9588], ["O", 0.3446, 0.5043, 0.6936], ["O", 0.3358, 0.1678, 0.9606], ["O", 0.0345, 0.6165, 0.8557], ["O", 0.2097, 0.1545, 0.9133], ["Sc", 0.2003, 0.7322, 0.7635], ["O", 0.2858, 0.6443, 0.7899], ["Sc", 0.8382, 0.8361, 0.929], ["O", 0.0276, 0.7386, 0.7512], ["Sc", 0.4725, 0.9621, 0.8848], ["O", 0.3892, 0.8744, 0.7488], ["Sc", 0.8259, 0.8356, 0.6637], ["O", 0.9223, 0.9901, 0.6953], ["Sc", 0.5922, 0.604, 0.7155], ["O", 0.8103, 0.6725, 0.6407], ["Sc", 0.4197, 0.2839, 0.7677], ["O", 0.6624, 0.3489, 0.9606], ["O", 0.2407, 0.1128, 0.7994], ["Sc", 0.422, 0.0102, 0.715], ["O", 0.4915, 0.4166, 0.8576], ["Sc", 0.3284, 0.4251, 0.8723], ["O", 0.1872, 0.2321, 0.857], ["Sc", 0.5977, 0.1718, 0.8183], ["Al", 0.3387, 0.4923, 0.655], ["Al", 0.3334, 0.3204, 0.937], ["O", 0.8531, 0.1966, 0.7368], ["O", 0.825, 0.4482, 0.7446], ["O", 0.0683, 0.3195, 0.7012], ["O", 0.6278, 0.4734, 0.6878], ["O", 0.6417, 0.6555, 0.9199], ["Sc", 0.2189, 0.3046, 0.8177], ["O", 0.156, 0.6488, 0.9162], ["O", 0.3788, 0.659, 0.6416], ["Sc", 0.9564, 0.7469, 0.825], ["Sc", 0.7609, 0.9882, 0.7163], ["O", 0.1946, 0.8759, 0.643], ["O", 0.6707, 0.3489, 0.6413], ["O", 0.4821, 0.8174, 0.9126], ["O", 0.5344, 0.0043, 0.6422], ["Sc", 0.838, 0.5096, 0.8707], ["O", 0.1949, 0.3369, 0.9602], ["O", 0.7853, 0.7133, 0.738], ["O", 0.0205, 0.8144, 0.9143], ["O", 0.4972, 0.3392, 0.9176], ["Sc", 0.1493, 0.7857, 0.8836], ["Sc", 0.6354, 0.341, 0.7206], ["Al", 0.8474, 0.6068, 0.7562], ["Sc", 0.5356, 0.8976, 0.7808], ["O", 0.5865, 0.1526, 0.9022], ["O", 0.5654, 0.4515, 0.7443], ["O", 0.6553, 0.7882, 0.6925], ["O", 0.8537, 0.1813, 0.6464], ["O", 0.8957, 0.9699, 0.898], ["O", 0.3432, 0.7732, 0.6901], ["Sc", 0.0762, 0.0526, 0.8801], ["Sc", 0.1874, 0.4972, 0.9382], ["O", 0.5711, 0.3081, 0.7976], ["O", 0.4924, 0.4749, 0.9599], ["O", 0.9312, 0.9007, 0.8081], ["O", 0.6941, 0.3412, 0.8498], ["O", 0.9951, 0.9676, 0.9601], ["Sc", 0.1642, 0.99, 0.939], ["Sc", 0.4054, 0.5668, 0.7753], ["O", 0.1578, 0.58, 0.7303], ["O", 0.213, 0.9369, 0.7015], ["O", 0.4798, 0.0004, 0.9615], ["O", 0.2472, 0.4874, 0.8408], ["Al", 0.5346, 0.7176, 0.9351], ["O", 0.1433, 0.7725, 0.8065], ["Sc", 0.2165, 0.0544, 0.6655], ["O", 0.578, 0.7346, 0.7929], ["Al", 0.5172, 0.3342, 0.6601], ["O", 0.1662, 0.8201, 0.9623], ["O", 0.7867, 0.6232, 0.8481], ["O", 0.6159, 0.0197, 0.6966], ["Al", 0.6499, 0.5035, 0.9363], ["O", 0.416, 0.4239, 0.8007], ["O", 0.3618, 0.6613, 0.9591], ["Sc", 0.8618, 0.1335, 0.7748], ["Sc", 0.281, 0.9698, 0.825], ["Sc", 0.6774, 0.1799, 0.6657], ["O", 0.5136, 0.1987, 0.6858], ["O", 0.71, 0.0974, 0.8004], ["Sc", 0.026, 0.1887, 0.6678], ["O", 0.0423, 0.1904, 0.7962], ["O", 0.8068, 0.3597, 0.6912], ["O", 0.2832, 0.35, 0.7485], ["O", 0.3101, 0.4514, 0.9137], ["Al", 0.2285, 0.3335, 0.7127], ["Sc", 0.3336, 0.8227, 0.9399], ["Sc", 0.1481, 0.7452, 0.6743], ["O", 0.7996, 0.514, 0.9125], ["Al", 0.3241, 0.6402, 0.714], ["O", 0.3699, 0.1906, 0.6407], ["Sc", 0.5219, 0.1815, 0.9399], ["Sc", 0.529, 0.844, 0.6648], ["O", 0.3134, 0.9442, 0.9098], ["Sc", 0.7741, 0.8017, 0.7776], ["O", 0.3139, 0.8147, 0.8571], ["O", 0.4771, 0.1706, 0.7417], ["O", 0.6902, 0.8575, 0.6398], ["O", 0.8173, 0.6462, 0.9598], ["O", 0.4749, 0.4637, 0.6426]]}, "structure_after_r2scan": {"lattice_angstrom": [[9.567, 5.524, 0.0], [-9.567, 5.524, 0.0], [0.0, 0.0, 46.532]], "sites_fractional": [["Ga", 0.0036, 0.5124, 0.6076], ["Ga", 0.1701, 0.8404, 0.6039], ["Ga", 0.0036, 0.004, 0.6032], ["Ga", 0.1651, 0.3363, 0.602], ["Ga", 0.3391, 0.6691, 0.6023], ["Ga", 0.3384, 0.1727, 0.6011], ["Ga", 0.4997, 0.5, 0.6027], ["Ga", 0.6692, 0.8387, 0.601], ["Ga", 0.5017, 0.0025, 0.6028], ["Ga", 0.6687, 0.3378, 0.6012], ["Ga", 0.8299, 0.6696, 0.6017], ["Ga", 0.8355, 0.1704, 0.6054], ["N", 0.1709, 0.6721, 0.591], ["N", 0.3362, 0.0039, 0.5889], ["N", 0.1685, 0.1705, 0.589], ["N", 0.3337, 0.5005, 0.5885], ["N", 0.5011, 0.8367, 0.5883], ["N", 0.5038, 0.3383, 0.5878], ["N", 0.6625, 0.6678, 0.5883], ["N", 0.8391, 0.0075, 0.5892], ["N", 0.6702, 0.1702, 0.5896], ["N", 0.8376, 0.5052, 0.5897], ["N", 0.0012, 0.8361, 0.5895], ["N", 0.9989, 0.3418, 0.591], ["Ga", 0.1666, 0.6668, 0.5483], ["Ga", 0.3338, 0.0, 0.5472], ["Ga", 0.1666, 0.1671, 0.5472], ["Ga", 0.3336, 0.5, 0.547], ["Ga", 0.4998, 0.8337, 0.5469], ["Ga", 0.5006, 0.3343, 0.5465], ["Ga", 0.6656, 0.6663, 0.5468], ["Ga", 0.8347, 0.0019, 0.5474], ["Ga", 0.6676, 0.1668, 0.5476], ["Ga", 0.835, 0.5008, 0.5476], ["Ga", 0.0005, 0.834, 0.5475], ["Ga", 0.999, 0.3349, 0.5484], ["N", 0.0, 0.5, 0.5334], ["N", 0.1667, 0.8333, 0.5334], ["N", 0.0, 0.0, 0.5334], ["N", 0.1667, 0.3333, 0.5334], ["N", 0.3333, 0.6667, 0.5334], ["N", 0.3333, 0.1667, 0.5334], ["N", 0.5, 0.5, 0.5334], ["N", 0.6667, 0.8333, 0.5334], ["N", 0.5, 0.0, 0.5334], ["N", 0.6667, 0.3333, 0.5334], ["N", 0.8333, 0.6667, 0.5334], ["N", 0.8333, 0.1667, 0.5334], ["Ga", 0.0, 0.5, 0.4913], ["Ga", 0.1667, 0.8333, 0.4913], ["Ga", 0.0, 0.0, 0.4913], ["Ga", 0.1667, 0.3333, 0.4913], ["Ga", 0.3333, 0.6667, 0.4913], ["Ga", 0.3333, 0.1667, 0.4913], ["Ga", 0.5, 0.5, 0.4913], ["Ga", 0.6667, 0.8333, 0.4913], ["Ga", 0.5, 0.0, 0.4913], ["Ga", 0.6667, 0.3333, 0.4913], ["Ga", 0.8333, 0.6667, 0.4913], ["Ga", 0.8333, 0.1667, 0.4913], ["N", 0.1667, 0.6667, 0.4776], ["N", 0.3333, 1.0, 0.4776], ["N", 0.1667, 0.1667, 0.4776], ["N", 0.3333, 0.5, 0.4776], ["N", 0.5, 0.8333, 0.4776], ["N", 0.5, 0.3333, 0.4776], ["N", 0.6667, 0.6667, 0.4776], ["N", 0.8333, 1.0, 0.4776], ["N", 0.6667, 0.1667, 0.4776], ["N", 0.8333, 0.5, 0.4776], ["N", 0.0, 0.8333, 0.4776], ["N", 1.0, 0.3333, 0.4776], ["Ga", 0.1667, 0.6667, 0.4355], ["Ga", 0.3333, 1.0, 0.4355], ["Ga", 0.1667, 0.1667, 0.4355], ["Ga", 0.3333, 0.5, 0.4355], ["Ga", 0.5, 0.8333, 0.4355], ["Ga", 0.5, 0.3333, 0.4355], ["Ga", 0.6667, 0.6667, 0.4355], ["Ga", 0.8333, 1.0, 0.4355], ["Ga", 0.6667, 0.1667, 0.4355], ["Ga", 0.8333, 0.5, 0.4355], ["Ga", 0.0, 0.8333, 0.4355], ["Ga", 1.0, 0.3333, 0.4355], ["N", 0.0, 0.5, 0.4218], ["N", 0.1667, 0.8333, 0.4218], ["N", 0.0, 0.0, 0.4218], ["N", 0.1667, 0.3333, 0.4218], ["N", 0.3333, 0.6667, 0.4218], ["N", 0.3333, 0.1667, 0.4218], ["N", 0.5, 0.5, 0.4218], ["N", 0.6667, 0.8333, 0.4218], ["N", 0.5, 0.0, 0.4218], ["N", 0.6667, 0.3333, 0.4218], ["N", 0.8333, 0.6667, 0.4218], ["N", 0.8333, 0.1667, 0.4218], ["Ga", 0.0, 0.5, 0.3797], ["Ga", 0.1667, 0.8333, 0.3797], ["Ga", 0.0, 0.0, 0.3797], ["Ga", 0.1667, 0.3333, 0.3797], ["Ga", 0.3333, 0.6667, 0.3797], ["Ga", 0.3333, 0.1667, 0.3797], ["Ga", 0.5, 0.5, 0.3797], ["Ga", 0.6667, 0.8333, 0.3797], ["Ga", 0.5, 0.0, 0.3797], ["Ga", 0.6667, 0.3333, 0.3797], ["Ga", 0.8333, 0.6667, 0.3797], ["Ga", 0.8333, 0.1667, 0.3797], ["N", 0.1667, 0.6667, 0.366], ["N", 0.3333, 1.0, 0.366], ["N", 0.1667, 0.1667, 0.366], ["N", 0.3333, 0.5, 0.366], ["N", 0.5, 0.8333, 0.366], ["N", 0.5, 0.3333, 0.366], ["N", 0.6667, 0.6667, 0.366], ["N", 0.8333, 1.0, 0.366], ["N", 0.6667, 0.1667, 0.366], ["N", 0.8333, 0.5, 0.366], ["N", 0.0, 0.8333, 0.366], ["N", 1.0, 0.3333, 0.366], ["H", 0.3333, 1.0, 0.344], ["H", 0.1667, 0.1667, 0.344], ["H", 0.3333, 0.5, 0.344], ["H", 0.5, 0.8333, 0.344], ["H", 0.6667, 0.6667, 0.344], ["H", 0.6667, 0.1667, 0.344], ["H", 0.8333, 0.5, 0.344], ["H", 0.0, 0.8333, 0.344], ["H", 1.0, 0.3333, 0.344], ["Ga", 0.9994, 0.4957, 0.0005], ["Ga", 0.1628, 0.8276, 0.0016], ["Ga", 0.9977, 0.9928, 0.9989], ["Ga", 0.1679, 0.3262, 0.9993], ["Ga", 0.3358, 0.6611, 0.0004], ["Ga", 0.3321, 0.1637, 0.0003], ["Ga", 0.4959, 0.4927, 0.9987], ["Ga", 0.6631, 0.8291, 0.998], ["Ga", 0.494, 0.9955, 0.9999], ["Ga", 0.6663, 0.3367, 0.9992], ["Ga", 0.8276, 0.6625, 0.9994], ["Ga", 0.8316, 0.1631, 0.0067], ["N", 0.1687, 0.6619, 0.0139], ["N", 0.3296, 0.9967, 0.0145], ["N", 0.1629, 0.1596, 0.0137], ["N", 0.3316, 0.4948, 0.014], ["N", 0.4992, 0.8315, 0.0133], ["N", 0.4981, 0.3292, 0.0144], ["N", 0.6615, 0.6629, 0.0132], ["N", 0.8309, 0.995, 0.0131], ["N", 0.6642, 0.1652, 0.0129], ["N", 0.8339, 0.4982, 0.0138], ["N", 0.995, 0.8266, 0.0142], ["N", 0.001, 0.3287, 0.0138], ["Ga", 0.1676, 0.6665, 0.0558], ["Ga", 0.3326, 0.0, 0.0559], ["Ga", 0.1664, 0.1657, 0.0554], ["Ga", 0.3338, 0.4995, 0.0556], ["Ga", 0.5, 0.833, 0.0554], ["Ga", 0.4995, 0.3332, 0.0557], ["Ga", 0.6657, 0.6657, 0.0551], ["Ga", 0.8331, 0.9971, 0.056], ["Ga", 0.6644, 0.1669, 0.056], ["Ga", 0.8333, 0.5003, 0.0555], ["Ga", 0.999, 0.8321, 0.0557], ["Ga", 0.0023, 0.3346, 0.0563], ["N", 0.0, 0.5, 0.0696], ["N", 0.1667, 0.8333, 0.0696], ["N", 0.0, 0.0, 0.0696], ["N", 0.1667, 0.3333, 0.0696], ["N", 0.3333, 0.6667, 0.0696], ["N", 0.3333, 0.1667, 0.0696], ["N", 0.5, 0.5, 0.0696], ["N", 0.6667, 0.8333, 0.0696], ["N", 0.5, 0.0, 0.0696], ["N", 0.6667, 0.3333, 0.0696], ["N", 0.8333, 0.6667, 0.0696], ["N", 0.8333, 0.1667, 0.0696], ["Ga", 0.0, 0.5, 0.1116], ["Ga", 0.1667, 0.8333, 0.1116], ["Ga", 0.0, 0.0, 0.1116], ["Ga", 0.1667, 0.3333, 0.1116], ["Ga", 0.3333, 0.6667, 0.1116], ["Ga", 0.3333, 0.1667, 0.1116], ["Ga", 0.5, 0.5, 0.1116], ["Ga", 0.6667, 0.8333, 0.1116], ["Ga", 0.5, 0.0, 0.1116], ["Ga", 0.6667, 0.3333, 0.1116], ["Ga", 0.8333, 0.6667, 0.1116], ["Ga", 0.8333, 0.1667, 0.1116], ["N", 0.1667, 0.6667, 0.1254], ["N", 0.3333, 1.0, 0.1254], ["N", 0.1667, 0.1667, 0.1254], ["N", 0.3333, 0.5, 0.1254], ["N", 0.5, 0.8333, 0.1254], ["N", 0.5, 0.3333, 0.1254], ["N", 0.6667, 0.6667, 0.1254], ["N", 0.8333, 1.0, 0.1254], ["N", 0.6667, 0.1667, 0.1254], ["N", 0.8333, 0.5, 0.1254], ["N", 0.0, 0.8333, 0.1254], ["N", 1.0, 0.3333, 0.1254], ["Ga", 0.1667, 0.6667, 0.1674], ["Ga", 0.3333, 1.0, 0.1674], ["Ga", 0.1667, 0.1667, 0.1674], ["Ga", 0.3333, 0.5, 0.1674], ["Ga", 0.5, 0.8333, 0.1674], ["Ga", 0.5, 0.3333, 0.1674], ["Ga", 0.6667, 0.6667, 0.1674], ["Ga", 0.8333, 1.0, 0.1674], ["Ga", 0.6667, 0.1667, 0.1674], ["Ga", 0.8333, 0.5, 0.1674], ["Ga", 0.0, 0.8333, 0.1674], ["Ga", 1.0, 0.3333, 0.1674], ["N", 0.0, 0.5, 0.1812], ["N", 0.1667, 0.8333, 0.1812], ["N", 0.0, 0.0, 0.1812], ["N", 0.1667, 0.3333, 0.1812], ["N", 0.3333, 0.6667, 0.1812], ["N", 0.3333, 0.1667, 0.1812], ["N", 0.5, 0.5, 0.1812], ["N", 0.6667, 0.8333, 0.1812], ["N", 0.5, 0.0, 0.1812], ["N", 0.6667, 0.3333, 0.1812], ["N", 0.8333, 0.6667, 0.1812], ["N", 0.8333, 0.1667, 0.1812], ["Ga", 0.0, 0.5, 0.2233], ["Ga", 0.1667, 0.8333, 0.2233], ["Ga", 0.0, 0.0, 0.2233], ["Ga", 0.1667, 0.3333, 0.2233], ["Ga", 0.3333, 0.6667, 0.2233], ["Ga", 0.3333, 0.1667, 0.2233], ["Ga", 0.5, 0.5, 0.2233], ["Ga", 0.6667, 0.8333, 0.2233], ["Ga", 0.5, 0.0, 0.2233], ["Ga", 0.6667, 0.3333, 0.2233], ["Ga", 0.8333, 0.6667, 0.2233], ["Ga", 0.8333, 0.1667, 0.2233], ["N", 0.1667, 0.6667, 0.237], ["N", 0.3333, 1.0, 0.237], ["N", 0.1667, 0.1667, 0.237], ["N", 0.3333, 0.5, 0.237], ["N", 0.5, 0.8333, 0.237], ["N", 0.5, 0.3333, 0.237], ["N", 0.6667, 0.6667, 0.237], ["N", 0.8333, 1.0, 0.237], ["N", 0.6667, 0.1667, 0.237], ["N", 0.8333, 0.5, 0.237], ["N", 0.0, 0.8333, 0.237], ["N", 1.0, 0.3333, 0.237], ["H", 0.3333, 1.0, 0.2589], ["H", 0.1667, 0.1667, 0.2589], ["H", 0.3333, 0.5, 0.2589], ["H", 0.5, 0.8333, 0.2589], ["H", 0.6667, 0.6667, 0.2589], ["H", 0.6667, 0.1667, 0.2589], ["H", 0.8333, 0.5, 0.2589], ["H", 0.0, 0.8333, 0.2589], ["H", 1.0, 0.3333, 0.2589], ["O", 0.7709, 0.614, 0.7913], ["O", 0.0021, 0.5638, 0.6468], ["Sc", 0.9336, 0.3834, 0.721], ["O", 0.4153, 0.0808, 0.8523], ["O", 0.9358, 0.7148, 0.6886], ["Sc", 0.5883, 0.4599, 0.8215], ["Sc", 0.184, 0.6314, 0.8307], ["O", 0.6962, 0.9288, 0.7577], ["O", 0.2054, 0.2046, 0.6884], ["O", 0.4399, 0.6523, 0.7369], ["Sc", 0.9629, 0.6231, 0.9382], ["O", 0.9649, 0.9793, 0.7541], ["O", 0.0848, 0.894, 0.855], ["O", 0.4125, 0.964, 0.8034], ["Sc", 0.988, 0.8627, 0.7226], ["Sc", 0.4949, 0.2535, 0.8765], ["Al", 0.0382, 0.0317, 0.788], ["Sc", 0.8156, 0.5281, 0.6662], ["O", 0.0116, 0.4902, 0.9615], ["O", 0.0149, 0.0127, 0.6436], ["O", 0.1663, 0.3498, 0.6418], ["O", 0.6611, 0.8309, 0.9588], ["O", 0.3263, 0.5004, 0.6933], ["O", 0.3269, 0.1631, 0.9601], ["O", 0.0074, 0.6013, 0.8557], ["O", 0.2034, 0.1494, 0.912], ["Sc", 0.1753, 0.7209, 0.7633], ["O", 0.2483, 0.6208, 0.789], ["Sc", 0.8275, 0.8313, 0.9301], ["O", 0.0051, 0.7323, 0.7511], ["Sc", 0.4489, 0.9488, 0.8835], ["O", 0.3653, 0.8602, 0.748], ["Sc", 0.8124, 0.8272, 0.6641], ["O", 0.9079, 0.9846, 0.6948], ["Sc", 0.571, 0.5945, 0.7154], ["O", 0.7963, 0.6651, 0.6402], ["Sc", 0.3972, 0.2738, 0.7668], ["O", 0.6555, 0.3452, 0.9602], ["O", 0.2136, 0.0988, 0.7987], ["Sc", 0.4036, 0.9986, 0.7145], ["O", 0.4519, 0.3917, 0.8563], ["Sc", 0.2928, 0.4022, 0.8724], ["O", 0.1515, 0.2123, 0.8565], ["Sc", 0.5688, 0.1563, 0.8179], ["Al", 0.3266, 0.4872, 0.6549], ["Al", 0.3238, 0.316, 0.937], ["O", 0.8327, 0.1873, 0.7366], ["O", 0.8065, 0.4432, 0.7438], ["O", 0.0499, 0.3124, 0.7007], ["O", 0.6111, 0.4652, 0.6876], ["O", 0.6305, 0.6516, 0.9199], ["Sc", 0.1958, 0.2909, 0.8174], ["O", 0.1418, 0.6406, 0.9163], ["O", 0.3698, 0.6545, 0.6414], ["Sc", 0.9291, 0.7344, 0.8247], ["Sc", 0.7457, 0.9797, 0.7163], ["O", 0.182, 0.8722, 0.6431], ["O", 0.6579, 0.3431, 0.6412], ["O", 0.4681, 0.811, 0.9121], ["O", 0.5234, 0.9989, 0.6417], ["Sc", 0.8106, 0.4955, 0.8703], ["O", 0.1854, 0.3313, 0.9602], ["O", 0.7626, 0.7047, 0.7378], ["O", 0.0073, 0.8095, 0.9144], ["O", 0.4868, 0.3349, 0.9174], ["Sc", 0.1268, 0.7713, 0.8834], ["Sc", 0.6163, 0.3312, 0.7205], ["Al", 0.8254, 0.5995, 0.756], ["Sc", 0.5128, 0.8874, 0.7801], ["O", 0.5644, 0.1402, 0.9009], ["O", 0.5435, 0.4401, 0.7436], ["O", 0.6397, 0.7799, 0.6923], ["O", 0.8419, 0.1777, 0.6457], ["O", 0.8821, 0.9654, 0.8996], ["O", 0.3284, 0.7706, 0.6895], ["Sc", 0.0574, 0.038, 0.8803], ["Sc", 0.1758, 0.4916, 0.9385], ["O", 0.5441, 0.2937, 0.797], ["O", 0.4827, 0.4693, 0.9598], ["O", 0.9048, 0.8888, 0.8074], ["O", 0.662, 0.3282, 0.8494], ["O", 0.9883, 0.9651, 0.9602], ["Sc", 0.1552, 0.9848, 0.9384], ["Sc", 0.376, 0.5525, 0.7746], ["O", 0.1371, 0.5759, 0.7286], ["O", 0.1941, 0.9301, 0.7014], ["O", 0.4698, 0.9961, 0.961], ["O", 0.2202, 0.4713, 0.8407], ["Al", 0.5244, 0.7155, 0.9348], ["O", 0.1154, 0.7572, 0.8063], ["Sc", 0.2045, 0.0513, 0.6656], ["O", 0.5489, 0.7239, 0.7925], ["Al", 0.5032, 0.327, 0.66], ["O", 0.1559, 0.8152, 0.9621], ["O", 0.7585, 0.6083, 0.8477], ["O", 0.6012, 0.0117, 0.6961], ["Al", 0.6382, 0.4988, 0.936], ["O", 0.3927, 0.4124, 0.7997], ["O", 0.3522, 0.6574, 0.9589], ["Sc", 0.8375, 0.1206, 0.7745], ["Sc", 0.2526, 0.9555, 0.8242], ["Sc", 0.6635, 0.1727, 0.6657], ["O", 0.4968, 0.1897, 0.6853], ["O", 0.6816, 0.0842, 0.7994], ["Sc", 0.0121, 0.1841, 0.6673], ["O", 0.0188, 0.1809, 0.7959], ["O", 0.7901, 0.3518, 0.691], ["O", 0.2626, 0.3463, 0.7482], ["O", 0.296, 0.4444, 0.9137], ["Al", 0.2106, 0.3297, 0.7124], ["Sc", 0.3219, 0.8171, 0.9395], ["Sc", 0.1307, 0.7408, 0.6747], ["O", 0.7879, 0.5103, 0.9125], ["Al", 0.3065, 0.6379, 0.7138], ["O", 0.3577, 0.1853, 0.6403], ["Sc", 0.5144, 0.1781, 0.9393], ["Sc", 0.5174, 0.8385, 0.6647], ["O", 0.2936, 0.9318, 0.9092], ["Sc", 0.7442, 0.7873, 0.7777], ["O", 0.289, 0.7982, 0.8568], ["O", 0.4566, 0.16, 0.7412], ["O", 0.6812, 0.8547, 0.6398], ["O", 0.8081, 0.6433, 0.9599], ["O", 0.4621, 0.4574, 0.6425]]}, "definitions": "The barrier for holes is the channel's valence edge less the insulator's, and that for electrons is the insulator's conduction edge less the channel's. By our own rule, the glass's valence edge passes over one filled level for every 20 anions, which in oxides usually puts it 0.2 to 0.7 eV under the highest, and with nitrogen can put it further. Its conduction edge passes over up to as many empty levels that are spread over fewer than ten atoms.", "notes_on_the_results": {"known_limit": "Against 12 measured cases on GaN and SiC, ten of this method's conduction edges were within about 0.8 eV, as often high as low. MgO's was about 3 eV too low, and that of an oxide of Al and Ti 1.5 eV too high. So a change in the barrier for electrons between insulators was no better than predicting none. "}, "run_times": ["r²SCAN and HSE06 on the channel's crystal (4 atoms): 11 s on 16 vCPUs (Intel Xeon).", "melt, quench and vibrations of the glass with PET-MAD, 6 runs (110 atoms): 2,242 to 2,596 s each on 4 vCPUs (AMD EPYC).", "r²SCAN relaxation of the glass in the DFT code, 6 runs (110 atoms): 73 to 520 s each on 16 vCPUs (AMD EPYC, Intel Xeon).", "levels of the glass in the DFT code, once with HSE06 and twice with dielectric-dependent PBE0, 6 runs (110 atoms): 226 to 497 s each on 16 vCPUs (AMD EPYC, Intel Xeon).", "melt and quench of the insulator on the channel with PET-MAD, 10 runs (292 atoms): 612 to 1,667 s each on 16 vCPUs (AMD EPYC, Intel Xeon).", "r²SCAN relaxation of the stack in the DFT code, 10 runs (382 atoms): 312 to 623 s each on 16 vCPUs (AMD EPYC, Intel Xeon)."]}